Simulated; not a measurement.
{"material": "P6₃/mmc AuSn(10-11) on Fm-3m HfN(100)", "family": "joints between two conductors", "design": {"substrate": "HfN", "film": "AuSn", "fit": 1}, "method": "One abrupt interface between two stoichiometric slabs in vacuum, at 0 K, with the film strained to the substrate. Indices are on the axes of each space group's standard setting. Each crystal was relaxed beforehand in r²SCAN+rVV10 in VASP. The learned potential PET-MAD ranked its faces and endings, and with D3 chose the arrangement, and but for magnetic metals and some other magnets set the film's thinning and inner displacements and each slab's far face, which DFT holds as they are. r²SCAN+rVV10 in our DFT code (PAW, 480 eV, dipole correction) relaxed up to 6 Å on each side of the interface, and the same atoms of each slab alone, for up to three pairs of endings. The values are those of the pair with the highest work of separation less the cost of its two cuts, which is the potential's less what the bare slabs gain in DFT.", "check_against_measurements": {"summary": "The works were compared with published values for 30 pairs. The 6 pairs of solid elements, whose values rest on estimated surface energies, were 0.27 J/m² off (root mean square), but the 24 of a metal on a carbide, nitride or boride, mostly measured as liquid drops and then raised by 28% (the median by which the solid metals' calculated surface energies exceed their liquids' measured surface tensions), were 1.3 J/m² too high on average, and their differences hardly beat predicting none (1.15 against 1.26 J/m²). The work functions of 41 faces, nearly all of elements, were 0.31 eV off, and 0.11 eV too low on average. Works between other compounds, and the distance, are unchecked. About a fifth of the library was added after this comparison: most of its magnets, ordered alloys and semimetals, every crystal of over 24 atoms, and those with Pr, Nd or a noble gas.", "properties": {"work of separation": {"bar": "missed, with an error in a change of 1.18 J/m², against a bar of 0.45 and 1.44 for predicting no change", "least_change_taken_as_resolved": "1.45 J/m²"}, "contact potential": {"bar": "missed, with an error in a change of 0.41 eV, against a bar of 0.30 and 0.82 for predicting no change", "least_change_taken_as_resolved": "0.45 eV"}}}, "warnings": ["Nothing tests how far the two crystals would react in time, or whether this interface could be grown. Other faces, endings or oxygen contents can give very different values."], "substrate": {"formula": "HfN", "space_group": "Fm-3m", "lattice_lengths_A": [4.514, 4.514, 4.514], "face": "(100)", "cells_in_the_ending": 1, "outer_planes_before_relaxing": "HfN, HfN at 2.3 Å", "on_the_relaxed_bare_face": "each element's outermost atom lies at a depth of 0.0 Å for N and 0.2 Å for Hf", "bare_work_function_eV": 2.18}, "film": {"formula": "AuSn", "space_group": "P6_3/mmc", "lattice_lengths_A": [4.334, 4.334, 5.586], "face": "(10-11)", "cells_in_the_ending": 1, "outer_planes_before_relaxing": "Au, AuSn at 1.4 Å, Sn at 1.8 Å", "on_the_relaxed_bare_face": "each element's outermost atom lies at a depth of 0.0 Å for Au and 0.5 Å for Sn", "note": "The lattice lengths are the unstrained crystal's, and the bare levels the strained film's.", "bare_work_function_eV": 4.64}, "fit": "1 cell of AuSn(10-11) on 3 of HfN(100), with [1-210] along [001], in 30.6 Å² and 52 atoms; the film is strained by +4.2% and +0.6% in the plane and −2.8% along its normal", "values": {"work_of_separation_J_per_m2": 2.08, "shortest_distance_across_A": 2.41, "contact_potential_eV": 2.46}, "standard_errors": {}, "definitions": {"work_of_separation_J_per_m2": "The energy to part the interface into two relaxed slabs, with the film still strained.", "shortest_distance_across_A": "The shortest distance between an atom of the substrate and one of the film.", "contact_potential_eV": "The film's work function less the substrate's, on the bare faces that join."}, "search": ["the learned potential PET-MAD, with D3's dispersion, relaxed 32 placings of 2 pairs of endings, and has a work of separation of 1.86 J/m² for this one", "HfN ends, before relaxing and in one cell of its face, in HfN, HfN at 2.3 Å", "AuSn ends, before relaxing and in one cell of its face, in Au, AuSn at 1.4 Å, Sn at 1.8 Å"], "other_endings": ["in the same DFT with AuSn ending in AuSn, Sn at 0.5 Å, Au at 1.8 Å, which ranks 0.14 J/m² behind: contact potential +2.22 eV and work of separation 1.95 J/m², with a bare work function of 4.40 eV for AuSn and Au–Hf nearest across (its joined cell's furthest atom, of Sn, moved 0.40 Å)"], "bonding": "shortest distance across 2.41 Å (Au–N, the film's atom first); contacts within 1.17 times their covalent radii and 0.7 Å of both atoms' shortest: Au–N 3.3 per nm² at 2.41 Å, Au–Hf 6.5 per nm² at 2.87–2.95 Å, Sn–Hf 6.5 per nm² at 3.19–3.50 Å", "structure": {"cell_A": [[3.192, 3.192, 0.0], [-6.384, 3.192, 0.0], [0.0, 0.0, 38.4]], "symbols": "Hf N Hf N Hf N Hf N Hf N Hf N Hf N Hf N Hf N Hf N Hf N Hf N Hf N Hf N Hf N Hf N Hf N Hf N Sn Au Sn Au Sn Au Sn Au Sn Au Sn Au Sn Au Sn Au", "substrate_atoms": 36, "positions_from_the_learned_potential_A": [[-1.59, 4.79, 7.49], [-3.19, 3.19, 7.28], [-3.19, 3.19, 9.64], [-1.59, 4.79, 9.62], [-1.6, 4.79, 11.9], [-3.19, 3.19, 11.9], [-3.19, 3.19, 14.16], [-1.6, 4.79, 14.12], [-1.6, 4.79, 16.4], [-3.19, 3.19, 16.51], [-3.18, 3.18, 18.81], [-1.61, 4.8, 18.62], [-4.78, 4.79, 7.49], [-6.38, 3.19, 7.28], [-6.38, 3.19, 9.64], [-4.78, 4.79, 9.62], [1.6, 1.6, 11.9], [0.0, 0.0, 11.9], [-0.0, 0.0, 14.16], [1.6, 1.6, 14.11], [-4.79, 4.78, 16.35], [-0.0, 0.0, 16.5], [-0.01, 0.01, 18.74], [-4.77, 4.77, 18.51], [-1.59, 1.6, 7.49], [0.01, 3.19, 7.28], [0.0, 3.19, 9.64], [-1.59, 1.6, 9.62], [-1.6, 1.6, 11.9], [-0.0, 3.19, 11.9], [-0.01, 3.2, 14.16], [-1.6, 1.6, 14.12], [-1.6, 1.6, 16.39], [-0.0, 3.19, 16.5], [-0.02, 3.21, 18.73], [-1.6, 1.6, 18.61], [-2.26, 5.44, 31.12], [-2.55, 2.53, 30.88], [0.14, 3.03, 30.83], [-4.43, 4.41, 29.54], [-2.64, 2.62, 28.1], [0.25, 2.92, 27.96], [-0.05, 0.03, 27.84], [-1.44, 4.61, 26.44], [0.41, 2.77, 25.17], [-3.1, 6.27, 24.93], [-3.44, 3.42, 24.74], [-1.63, 1.62, 23.6], [-2.81, 6.0, 22.19], [-3.1, 3.1, 21.71], [-0.37, 3.56, 21.88], [1.4, 1.79, 20.89]], "relaxed_positions_A": [[-1.59, 4.79, 7.49], [-3.19, 3.19, 7.28], [-3.19, 3.19, 9.64], [-1.59, 4.79, 9.62], [-1.6, 4.79, 11.9], [-3.19, 3.19, 11.9], [-3.19, 3.19, 14.18], [-1.59, 4.79, 14.1], [-1.6, 4.79, 16.38], [-3.19, 3.19, 16.54], [-3.18, 3.17, 18.8], [-1.61, 4.8, 18.62], [-4.78, 4.79, 7.49], [-6.38, 3.19, 7.28], [-6.38, 3.19, 9.64], [-4.78, 4.79, 9.62], [1.6, 1.6, 11.9], [0.0, 0.0, 11.9], [0.0, -0.0, 14.19], [1.6, 1.59, 14.09], [-4.78, 4.78, 16.36], [-0.0, -0.0, 16.54], [-0.01, 0.0, 18.74], [-4.77, 4.76, 18.51], [-1.59, 1.6, 7.49], [0.01, 3.19, 7.28], [0.0, 3.19, 9.64], [-1.59, 1.6, 9.62], [-1.6, 1.6, 11.9], [0.0, 3.19, 11.9], [-0.0, 3.19, 14.19], [-1.6, 1.59, 14.1], [-1.6, 1.6, 16.38], [-0.01, 3.19, 16.53], [-0.01, 3.2, 18.73], [-1.6, 1.59, 18.61], [-2.25, 5.48, 31.11], [-2.54, 2.57, 30.87], [0.16, 3.07, 30.83], [-4.42, 4.45, 29.54], [-2.62, 2.65, 28.1], [0.26, 2.96, 27.96], [-0.03, 0.07, 27.84], [-1.43, 4.65, 26.44], [0.4, 2.79, 25.16], [-3.09, 6.3, 24.93], [-3.44, 3.47, 24.74], [-1.64, 1.63, 23.59], [-2.81, 5.99, 22.19], [-3.11, 3.1, 21.66], [-0.37, 3.55, 21.88], [1.39, 1.78, 20.9]], "largest_force_eV_per_A": 0.016}, "run_times": ["structure search with the learned potential PET-MAD and D3 (52 atoms): 68 s on 16 vCPUs (AMD EPYC).", "r²SCAN+rVV10 relaxation of a slab in our DFT code, 5 runs (16 to 52 atoms): 47 to 191 s each on 16 vCPUs (AMD EPYC).", "r²SCAN+rVV10 single point of a slab in our DFT code, 5 runs (16 to 52 atoms): 29 to 115 s each on 16 vCPUs (AMD EPYC, Intel Xeon)."]}